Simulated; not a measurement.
{"formula": "KLiHg2Cl6", "space_group": "R-3", "property": "orbital make-up of the electronic states", "method": {"name": "r²SCAN+rVV10, with Löwdin's projections of the states", "program": "our DFT code", "known_error": "In our tests on 61 crystals, our DFT code and VASP agreed within 0.05 eV on a centre and 1 point on a share nine times in ten, but another choice of orbitals often changes a share by 10 to 60% of itself, and typically moves a centre by 0.1 eV, or by 0.3 for an early metal's d and 0.7 for a metal's p."}, "notes": ["Our DFT code projects the states on free atoms' orbitals, made orthogonal by Löwdin's method, and our own script averages over energy, so counts and shares are approximate.", "A shell's centre is the mean energy of the middle 80% of its filled states, over all its element's atoms, and its marks are the means around their 10% and 90% points. Its count includes its share of the bonds, so a formally empty shell has one too.", "Energies are from the valence-band top, and states are counted down to −17 eV. A shell may have gaps between its marks, so its centre is a mean and needn't be a level. Weight in a distant band can pull a mark far out, and the centre too.", "The shares of the highest filled and the lowest empty state are means over any states that are degenerate with them. Those within 0.3 eV can differ, since a flatter band nearby can outweigh that state.", "These states are calculated without spin–orbit coupling, which would split Hg 5d.", "The remaining notes are on the crystal's structure and ground state.", "The gap of a halide in r²SCAN+rVV10 is typically 25 to 35% too narrow, by our tests."], "caution": "Some of these results are doubtful; see the notes after them.", "values": {"filled_shells": {"K 3p": {"electrons_per_atom": 6.0, "centre_eV": -11.53, "lower_mark_eV": -11.6, "upper_mark_eV": -11.5}, "Hg 5d": {"electrons_per_atom": 10.0, "centre_eV": -5.03, "lower_mark_eV": -5.4, "upper_mark_eV": -3.1}, "Cl 3p": {"electrons_per_atom": 5.6, "centre_eV": -1.51, "lower_mark_eV": -3.8, "upper_mark_eV": -0.2}}, "shares_within_0.3_eV_of_the_valence_band_top_percent": {"Cl 3p": 86, "Hg 5d": 13, "the rest": 1}, "shares_within_0.3_eV_of_the_conduction_band_bottom_percent": {"Cl 3p": 30, "the rest": 70}, "shares_of_the_highest_filled_state_percent": {"Cl 3p": 87, "Hg 5d": 13}, "shares_of_the_lowest_empty_state_percent": {"Cl 3p": 25, "the rest": 75}}, "structure": {"cell": {"a": 6.598, "c": 22.146}, "sites": [["K", "3a", 0, 0, 0], ["Li", "3b", 0, 0, 0.5], ["Hg", "6c", 0, 0, 0.1755], ["Cl", "18f", 0.0109, 0.3264, 0.5663]], "relaxed_in": "r²SCAN+rVV10", "starting_structure": "a calculated one from the Alexandria database"}, "ground_state": {"method": "r²SCAN+rVV10", "program": "our DFT code", "energy_above_hull_meV_per_atom": 41, "magnetic_order": "none"}, "notes_on_the_results": {"notes": ["The highest energy at which K 3p holds most of the states is −11.50 eV, and the next band begins 6.05 eV above that.", "The rest of the states lies in shells that aren't named, such as most elements' outer s, or in no orbital, as between the atoms. At the conduction-band bottom it is so large that the named shells are a poor description. Most metals' empty p shells aren't projected on, so their neighbours' counts and shares take in part of that weight.", "The remaining notes are on the crystal's structure and ground state.", "The crystal's relaxation moved far from the starting structure."]}, "run_times": {"this_property": ["Our DFT code, r²SCAN+rVV10 single point with density of states (10 atoms, 5×5×5 k-mesh, 10×10×10 k-mesh for the density of states): 29 s on 16 vCPUs (Intel Xeon)."]}}